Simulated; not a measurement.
{"formula": "CrTiCl6", "space_group": "C2/c", "property": "relaxed structure and formation energy", "method": {"name": "r²SCAN+U+rVV10 (U = 1 eV on Cr and 1.4 eV on Ti)", "program": "dft", "known_error": "On oxides and halides with a U in our tests, it missed measured formation enthalpies by 0.03 eV per atom and volumes by 2% on average. Its competing phases and elements may have used any of our builds. Put on one zero, their energies agreed within 0.13 meV per atom in nine of ten, but about one magnetic run in fifty ended in another state."}, "notes": ["A learned potential took the relaxation's first steps, and DFT finished it. No distortion of lower symmetry was looked for, except any that an order of spins or orbitals brings, so the crystal may be unstable against one.", "The hull is built from a list of measured and predicted phases of these elements, in the same method. Most of those were relaxed by a learned potential and then loosely by DFT, which in a few left the potential's cell as it was.", "The energies of the metals with a U, and of O₂, F₂ and Cl₂, each have a shift that is fitted to measured formation enthalpies.", "A label such as Cl1 counts that element's sites, in the structure's order.", "The crystal's structure is within 0.1 Å of space group P-31c.", "Through its 6 Cl, Cr shares edges with 3 Ti. Through its 6 Cl, Ti shares edges with 3 Cr.", "The formation energy is relative to Cr's fitted energy, Ti's fitted energy and Cl₂'s fitted energy.", "Our list of phases has no other structure of this formula, so none was compared.", "Its gap is called direct or indirect in the zone of the magnetic cell, which is twice as large as the crystal's primitive cell and folds its bands.", "In our tests on five chlorides and bromides, the gap in r²SCAN with a U was up to 1.5 eV too narrow.", "r²SCAN+U+rVV10 can choose the wrong magnetic order, or give one to a crystal that really has none.", "With a U, an order of the d orbitals can distort a crystal far more than it really does."], "caution": "Some of these results are doubtful; see the notes after them.", "values": {"formation_energy_eV_per_atom": -1.658, "energy_above_hull_meV_per_atom": 5, "band_gap_eV": 1.46, "gap_is_direct": false, "least_direct_gap_eV": 1.49, "density_g_per_cm3": 2.78, "volume_Å3_per_atom": 23.36, "magnetic_order": "antiferromagnetic", "kind_of_order_is_decided_in_this_method": true, "net_moment_μB_per_formula_unit": 0.0, "dimensions_of_bonding": 2, "is_polar": false, "nearest_neighbours_Å": {"Cr–Cl": 2.35, "Ti–Cl": 2.42}, "neighbours": {"Cr": "6 Cl (2 at 2.35 and 4 at 2.36 Å) [CrCl₆ octahedron, angles 86 to 94°]", "Ti": "6 Cl (2 at 2.42, 2 at 2.43 and 2 at 2.44 Å) [TiCl₆ octahedron, angles 83 to 93°]", "Cl1": "1 Cr at 2.36 Å and 1 Ti at 2.43 Å (Cr–Cl–Ti 95°)", "Cl2": "1 Cr at 2.35 Å and 1 Ti at 2.44 Å (Cr–Cl–Ti 94°)", "Cl3": "1 Cr at 2.36 Å and 1 Ti at 2.42 Å (Cr–Cl–Ti 95°)"}, "shortest_distances_of_other_pairs_Å": {"Cr–Ti": 3.52}, "lowest_mixture_of_other_formulas": [{"formula": "CrCl3", "space_group": "R-3", "share_of_atoms": 0.5, "formation_energy_eV_per_atom": -1.428, "structure_is_from": "the Materials Project"}, {"formula": "TiCl3", "space_group": "P-1", "share_of_atoms": 0.5, "formation_energy_eV_per_atom": -1.898, "structure_is_from": "the Materials Project"}], "energy_above_that_mixture_meV_per_atom": 5}, "structure": {"cell": {"a": 6.099, "b": 10.564, "c": 11.6, "beta": 90.2}, "sites": [["Cr", "4e", 0, 0.0022, 0.25], ["Ti", "4e", 0, 0.6677, 0.25], ["Cl", "8f", 0.147, 0.1608, 0.8662], ["Cl", "8f", 0.1703, 0.1539, 0.3679], ["Cl", "8f", 0.1831, 0.4899, 0.8664]], "relaxed_in": "r²SCAN+U+rVV10 (U = 1 eV on Cr and 1.4 eV on Ti)", "before_relaxation": {"source": "a calculated one, made by putting other elements into a structure from the Materials Project or the Crystallography Open Database and relaxing it with the learned potential PET-OMat", "space_group": "P-31c", "cell": {"a": 6.178, "c": 13.192}, "sites": [["Cr", "2a", 0, 0, 0.25], ["Ti", "2c", "1/3", "2/3", 0.25], ["Cl", "12i", 0.0266, 0.3283, 0.147]]}}, "notes_on_the_results": {"notes": ["The crystal's relaxation began in space group P-31c with 16 atoms in the primitive cell, and didn't keep that symmetry.", "The strongest bonds, judged by their lengths, form layers, and the shortest contact between those is Cl–Cl at 3.63 Å.", "Occupations of the d shells' natural orbitals, out of 1 for each spin, with U = 1 eV on Cr and 1.4 eV on Ti: Cr, majority 0.99 × 2, 0.98, 0.38, 0.37 and minority 0.26, 0.25, 0.08 × 3; Ti, majority 0.98, 0.27, 0.24, 0.10 × 2 and minority 0.23 × 2, 0.09 × 2, 0.06.", "The electrons with a U may settle in several states, and this is the lowest that a search found in this cell. The orbitals with a U have less symmetry than the starting structure, and the atoms were free to follow."]}, "run_times": {"relaxation_and_ground_state": ["The learned potential PET-OMat, first guess at the structure, which DFT may not use (16 atoms): 8 s on 4 vCPUs (Intel Xeon).", "r²SCAN+U+rVV10 single point (16 atoms, 32 k-points, spin-polarised): 68 s on 4 vCPUs (Intel Xeon).", "r²SCAN+U+rVV10 search for the lowest filling of the orbitals, 2 runs (16 atoms, 12 k-points, spin-polarised, light settings): 10 to 13 min each on 4 vCPUs (Intel Xeon).", "r²SCAN+U+rVV10 search for the lowest filling of the orbitals (32 atoms, 4 k-points, spin-polarised, light settings): 3.3 min on 16 vCPUs (Intel Xeon).", "r²SCAN+U+rVV10 single point, 11 runs (16 atoms): from 16 s (16 k-points, light settings) to 60 s (48 k-points, spin-polarised, light settings) on 4 vCPUs (Intel Xeon), summing to 6.9 min.", "r²SCAN+U+rVV10 single point, 25 runs (spin-polarised): from 11 s (32 atoms, 8 k-points, light settings) to 2.2 min (32 atoms, 12 k-points, light settings) on 16 vCPUs, summing to 11 min.", "r²SCAN+U+rVV10 relaxation, 8 runs (spin-polarised): from 14 s (16 atoms, 30 k-points, 2 steps) to 2.5 min (32 atoms, 16 k-points, 10 steps) on 16 vCPUs (Intel Xeon), summing to 9.6 min.", "r²SCAN+U+rVV10 single point with band energies, 2 runs (32 atoms, 64 k-points, spin-polarised): 1.7 min (bands at 30 k-points) and 2.9 min (bands at 63 k-points) on 16 vCPUs (Intel Xeon).", "Together these used 9.7 vCPU-hours."]}}